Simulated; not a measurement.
{"formula": "BaZn2(AsO4)2", "space_group": "P2_1/c", "property": "point defect", "of": {"defect": "Ba vacancy"}, "method": {"name": "HSE06 supercell at one k-point, with the atoms held where r²SCAN left them after a search in PBEsol, and corrected for its size", "program": "VASP 6.6.1, with our DFT code for the band gap and the permittivities, and pydefect 0.10.1 for the correction", "known_error": "This sort of defect wasn't checked systematically, but donors' levels deeper than 0.1 eV were 0.3 eV from measured ones on average, and anion vacancies' 0.5 eV; it binds localised holes less deeply than our study in r²SCAN, by up to 2 eV in the widest gaps."}, "notes": ["Charges from +2 to −2 were calculated, in a supercell of 104 atoms whose images lie 12.7 Å apart. There, at one mean-value k-point, away from Γ, VASP relaxed 45 defect structures with PBEsol, and then, with r²SCAN, the best at each charge that the defect held. A relaxation stops, often at its first step in the second functional, once it is predicted to gain under 4 meV more in the first or 8 meV in the second, and that gain is counted. One that runs out of steps may have up to 50 meV left. The size correction (after Kumagai and Oba) uses a static permittivity of 7.2 to 7.5 by axis.", "The remaining notes are on the crystal's structure and ground state.", "The gap in r²SCAN is typically 20 to 30% too narrow, by our tests."], "caution": "Some of these results are doubtful; see the notes after them.", "structure": {"cell": {"a": 8.831, "b": 10.027, "c": 9.405, "beta": 91.41}, "sites": [["Ba", "4e", 0.2491, 0.0855, 0.1097], ["Zn", "4e", 0.0804, 0.6857, 0.0568], ["Zn", "4e", 0.4291, 0.0758, 0.7194], ["As", "4e", 0.0598, 0.0861, 0.7431], ["As", "4e", 0.4476, 0.7007, 0.067], ["O", "4e", 0.0093, 0.0638, 0.3076], ["O", "4e", 0.06, 0.1958, 0.6081], ["O", "4e", 0.0547, 0.6308, 0.6226], ["O", "4e", 0.2364, 0.08, 0.8174], ["O", "4e", 0.282, 0.6424, 0.0018], ["O", "4e", 0.4195, 0.1942, 0.5594], ["O", "4e", 0.4383, 0.6381, 0.6206], ["O", "4e", 0.4903, 0.1032, 0.2959]], "relaxed_in": "r²SCAN", "starting_structure": "a measured one from the Crystallography Open Database"}, "values": {"stable_charges": null, "transition_levels": null}, "ground_state": {"method": "r²SCAN", "program": "our DFT code", "energy_above_hull_meV_per_atom": 0, "magnetic_order": "none"}, "notes_on_the_results": {"notes": ["VASP then ran HSE06 on five of the defect's structures and on the perfect cell, with the atoms held. Those are the states that were stable in r²SCAN or might become so, and the hybrid hasn't tested any other charge. The valence-band top is the perfect cell's highest level, moved by r²SCAN's step from its k-point to the true top, and the gap of 5.2 eV is HSE06's by our DFT code.", "Its levels in HSE06 aren't settled, since not every run finished soundly.", "Counting from the valence-band top, the study from r²SCAN's energies, in the same gap, has (+1/−1) unsettled at 0.75 eV; (−1/−2) at 2.13 eV. That study's energy at a charge of −1 isn't plain r²SCAN's, whose self-interaction tends to spread a carrier. The trapped hole's energy is taken from its orbital, as calculated in the same structure without that carrier. Not all of that study's levels are settled.", "These further numbers aren't settled. By HSE06's own states, at +1, 0, −1 and −2, (+1/0) lies 0.93 eV above the valence-band top, the metastable (−1/−2) lies 1.38 eV above the valence-band top and (0/−2) lies 1.42 eV above the valence-band top."]}, "run_times": {"this_property": ["Our DFT code, r²SCAN single point (52 atoms, 16 k-points): 13 s on 16 vCPUs (AMD EPYC).", "Our DFT code, HSE06 single point (52 atoms, 8 k-points): 4.2 min on 32 vCPUs (AMD EPYC).", "Our DFT code, r²SCAN single point with band energies (52 atoms, 24 k-points, bands at 4 k-points): 19 s on 16 vCPUs (AMD EPYC).", "Our DFT code, r²SCAN DFPT Γ-point phonons, permittivity and Born charges with their ground state (52 atoms, 16 k-points, further k-points of its own for the field's response): 4.8 min on 16 vCPUs (AMD EPYC).", "pydefect, finite-size charge corrections, 44 runs: 2 to 6 s each on 4 vCPUs, summing to 2.0 min.", "Its runs, timed or not, include those on the perfect crystal, and the semilocal search for the defect's structures."]}}